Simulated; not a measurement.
{"formula": "Ba2Pt6GeAs", "space_group": "R-3m", "property": "optical response and colour of a metal", "method": {"name": "r²SCAN", "program": "dft", "known_error": "In our tests on 21 metals, its reflectance near 633 nm missed the measured one by 4 percentage points in the median, but by 19 to 28 in copper, TiN and AuAl₂, and in an earlier test by 38 in VN."}, "notes": ["The spectrum is that of independent particles, without local fields or spin–orbit coupling. The free electrons' damping isn't calculated, but taken as 0.1 eV. The transitions between bands are smeared by 0.1 eV, and their lifetimes, which would smooth peaks and dips, are left out.", "A reflectance is a flat surface's at normal incidence, and the colour is that of its mirror reflection in daylight. They and ε are means over polarisations. The film is free-standing and has that mean ε, and the sunlight is AM1.5G. The sphere is far smaller than the wavelength, and a value for a range is a mean over photon energy.", "The lowest plasmon is taken as the first energy at which ε₁ rises through zero with an ε₂ under 2, or under 5 if that zero is sharp. The strongest peak of energy loss can lie far higher. Over 8 eV ε₁ often grazes zero, so the plasmon can be many eV wide, and another zero could have counted. Its energy hasn't been tested against measurement."], "structure": {"cell": {"a": 6.713, "c": 16.71}, "sites": [["Ba", "6c", 0, 0, 0.2893], ["Pt", "18h", 0.1356, 0.8644, 0.1161], ["Ge", "3a", 0, 0, 0], ["As", "3b", 0, 0, 0.5]], "relaxed_in": "r²SCAN", "starting_structure": "a calculated one from the Alexandria database"}, "values": {"unscreened_plasma_energy_of_free_electrons_eV": 3.41, "least_unscreened_plasma_energy_over_polarisations_eV": 2.17, "polarisation_of_plasmon_and_onset": "across c", "lowest_plasmon_eV": 11.64, "interband_onset_eV": null, "reflectance_percent": {"450 nm": 47, "550 nm": 48, "633 nm": 48, "650 nm": 48}, "permittivity_at_633_nm": {"ε1": 3.6, "ε2": 17}, "interband_ε2": {"0.5 eV": 54, "0.75 eV": 39, "1 eV": 21, "1.25 eV": 15, "1.5 eV": 14, "2 eV": 17, "3 eV": 13, "5 eV": 6.0}, "colour_CIELAB": {"L*": 75, "a*": 1, "b*": 0, "C*": 1}, "sunlight_absorbed_by_an_opaque_piece_percent": 47, "daylight_through_a_10_nm_film_percent": 29, "width_of_hyperbolic_range_eV": 0.0, "absorption_of_a_small_sphere_in_water_um2_per_um3": {"400 to 700 nm": 17, "700 to 1350 nm": 6.7}, "mean_interband_ε2_from_800_to_2500_nm": 26}, "ground_state": {"method": "r²SCAN", "program": "dft", "energy_above_hull_meV_per_atom": 38, "magnetic_order": "none"}, "notes_on_the_results": {"notes": ["The free electrons' plasma energy is 3.41 eV (3.9 across c and 2.2 along c). The plasmon is given for light polarised across c, where the crystal conducts best. That polarisation's ε₁ first rises through zero at 1.65 eV, but with an ε₂ of 14 that is too damped to count as a plasmon. The lowest zero that is sharp, or has little loss, is the plasmon at 11.64 eV.", "For light polarised across c, the ε₂ of the transitions between bands is already over 1 at 0.3 eV, the lowest energy that is looked at, so no onset is given. A clear window, in which it stays under 1 just above the plasmon, is looked for only where the plasmon lies under 5 eV.", "The absorption of a small sphere of it in water has no strong, clear peak between 0.5 and 5 eV, but rises to 57 μm² per μm³ by 5 eV. The sphere's plasmon needs ε₁ near −3.5 and a small ε₂.", "From 0.35 eV to 1.65 eV, ε₁ is negative for one polarisation and positive for another, and that is the widest of several such stretches. But to count as hyperbolic it has to be larger in size than ε₂ in both, and no such range is 0.05 eV wide. Within that stretch it comes nearest at 1.04 eV, where ε is −19 + 25i across c and 8.4 + 9.5i along c."]}, "run_times": {"this_property": ["r²SCAN single point with independent-particle optics (10 atoms, 7×7×7 k-mesh, 182 bands, k·p interpolation between the k-points): 2.3 min on 4 vCPUs (AMD EPYC)."]}}